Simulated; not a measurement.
{"formula": "C13H8N2O5", "space_group": "P-1", "property": "spin–orbit splittings at the band edges", "method": {"name": "r²SCAN with spin–orbit coupling", "program": "dft", "known_error": "In our tests on 11 semiconductors with no atom heavier than tellurium, r²SCAN's split-off energies were typically 5% under the measured ones (in Carrier and Wei, arXiv:cond-mat/0403409), while its gaps are usually too narrow, and its spin splittings have had only one test against measurement (Sakano et al., arXiv:1205.3005)."}, "notes": ["The bands, and so the gap, were made self-consistent with spin–orbit coupling, with no atom moved.", "The crystal has an inversion, which with time reversal keeps every level twofold, so no band's spins are split.", "Coordinates of k are in the reciprocal axes of the conventional cell.", "The remaining notes are on the crystal's structure and ground state.", "In a crystal of molecules, the gap in r²SCAN+rVV10 was typically 35 to 45% narrower than by G₀W₀ in our tests."], "structure": {"cell": {"a": 7.375, "b": 7.867, "c": 10.361, "alpha": 76.57, "beta": 85.62, "gamma": 69.96}, "sites": [["C", "2i", 0.0014, 0.0419, 0.2571], ["C", "2i", 0.0451, 0.2048, 0.2132], ["C", "2i", 0.0827, 0.8936, 0.1942], ["C", "2i", 0.1255, 0.9852, 0.6266], ["C", "2i", 0.1722, 0.2121, 0.1078], ["C", "2i", 0.2049, 0.9078, 0.0866], ["C", "2i", 0.252, 0.0678, 0.0428], ["C", "2i", 0.3067, 0.833, 0.6107], ["C", "2i", 0.3389, 0.4377, 0.4243], ["C", "2i", 0.3911, 0.6825, 0.7145], ["C", "2i", 0.4011, 0.8492, 0.4888], ["C", "2i", 0.4251, 0.2863, 0.5261], ["C", "2i", 0.4338, 0.4514, 0.3035], ["H", "2i", 0.0132, 0.6789, 0.7392], ["H", "2i", 0.0433, 0.7698, 0.2282], ["H", "2i", 0.2024, 0.5404, 0.4406], ["H", "2i", 0.2616, 0.7948, 0.0357], ["H", "2i", 0.3229, 0.6681, 0.8108], ["H", "2i", 0.3388, 0.9656, 0.4077], ["H", "2i", 0.3429, 0.0849, 0.9574], ["H", "2i", 0.372, 0.5667, 0.2217], ["O", "2i", 0.0826, 0.1353, 0.5476], ["O", "2i", 0.1225, 0.5202, 0.0994], ["O", "2i", 0.1856, 0.3968, 0.6726], ["O", "2i", 0.3576, 0.3756, 0.9843], ["O", "2i", 0.3973, 0.1242, 0.7381], ["N", "2i", 0.221, 0.3809, 0.0604], ["N", "2i", 0.329, 0.2686, 0.6546]], "relaxed_in": "r²SCAN+rVV10", "starting_structure": "a measured one from the Crystallography Open Database"}, "values": {"r²SCAN_gap_without_the_coupling_eV": 2.67, "r²SCAN_gap_with_the_coupling_eV": 2.67, "valence_top_at": "near k = (−0.38, 0.17, 0.42)", "conduction_bottom_at": "zone-boundary point k = (0.5, 0.5, 0)", "valence_spin_splitting_meV": 0, "valence_spin_splitting_coefficient_α_eV_Å": 0, "conduction_spin_splitting_meV": 0, "conduction_spin_splitting_coefficient_α_eV_Å": 0}, "ground_state": {"method": "r²SCAN+rVV10", "program": "dft", "energy_above_hull_meV_per_atom": 469, "magnetic_order": "none"}, "notes_on_the_results": {"notes": ["Without the coupling, neither edge is a threefold level that lies clear of the other bands, so no split-off energy is given."]}, "run_times": {"this_property": ["r²SCAN single point, 2 runs (56 atoms): 6 s (18 k-points) and 16 s (75 k-points) on 16 vCPUs (AMD EPYC).", "r²SCAN single point with band energies, 3 runs (56 atoms, 18 k-points): from 13 s (bands at 45 k-points) to 27 s (bands at 108 k-points) on 16 vCPUs (AMD EPYC), summing to 58 s.", "r²SCAN+SOC single point with band energies (56 atoms, 18 k-points, with a search for the band edges over many further k-points): 23 s on 16 vCPUs (AMD EPYC).", "Together these used 27 vCPU-minutes."]}}